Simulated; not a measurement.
{"formula": "Ca2P2S6", "space_group": "P2_1/c", "property": "elastic stiffness", "method": {"name": "r²SCAN, from the stresses under strains of about 1% with the atoms relaxed, at 0 K", "program": "dft", "known_error": "In our tests of r²SCAN on semiconductors and insulators without moments, the bulk modulus was typically 6% from the measured one (167 crystals), and the shear modulus 4%, mostly too high (57)."}, "notes": ["The constants are the independent ones, in Voigt's notation, with x along a and y in the plane of a and b.", "The first three moduli are a polycrystal's, as Hill's means of Reuss's and Voigt's bounds, and they give the sound speeds and the Debye temperature. The hydrostatic bulk modulus is a single crystal's, in the limit of zero pressure. The minimum conductivity is Cahill's estimate of what vibrations alone would carry in the same solid fully disordered, at high temperature, and isn't the crystal's.", "An elastically stable crystal can still have unstable vibrations.", "The remaining notes are on the crystal's structure and ground state.", "The gap in r²SCAN is typically 20 to 30% too narrow, by our tests."], "structure": {"cell": {"a": 6.573, "b": 7.32, "c": 11.134, "beta": 124.06}, "sites": [["Ca", "4e", 0.213, 0.1192, 0.2523], ["P", "4e", 0.1354, 0.6086, 0.066], ["S", "4e", 0.0796, 0.1937, 0.9325], ["S", "4e", 0.2752, 0.6931, 0.9532], ["S", "4e", 0.3833, 0.0069, 0.7592]], "relaxed_in": "r²SCAN", "starting_structure": "a calculated one from the Materials Project"}, "values": {"bulk_modulus_GPa": 36.9, "shear_modulus_GPa": 20.0, "young_modulus_GPa": 50.9, "poisson_ratio": 0.27, "elastically_stable": true, "elastic_constants_GPa": {"C11": 58.4, "C12": 24.5, "C13": 24.6, "C22": 60.9, "C23": 30.1, "C33": 55.0, "C44": 26.6, "C55": 22.5, "C66": 22.2, "C15": 0.0, "C25": -1.5, "C35": 0.7, "C46": 1.3}, "density_g_per_cm3": 2.5, "hydrostatic_bulk_modulus_GPa": 36.9, "bulk_modulus_bounds_GPa": [36.9, 37.0], "shear_modulus_bounds_GPa": [19.5, 20.6], "universal_anisotropy_index": 0.29, "bulk_over_shear_modulus": 1.84, "young_moduli_along_x_y_z_GPa": [44.7, 41.7, 36.8], "linear_compressibilities_along_x_y_z_per_TPa": [9.86, 7.75, 9.53], "longitudinal_sound_speed_km_per_s": 5.04, "transverse_sound_speed_km_per_s": 2.83, "mean_sound_speed_km_per_s": 3.15, "debye_temperature_K": 334, "minimum_lattice_thermal_conductivity_W_per_m_K": 0.75}, "ground_state": {"method": "r²SCAN", "program": "dft", "energy_above_hull_meV_per_atom": 0, "magnetic_order": "none"}, "run_times": {"this_property": ["r²SCAN relaxation in a fixed cell for the elastic constants, 9 runs (20 atoms, 48 k-points): from 10 s (2 steps) to 60 s (6 steps) on 16 vCPUs, summing to 5.3 min."]}}